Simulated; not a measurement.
{"formula": "SrCaGa4O8", "space_group": "Imm2", "property": "band gap under pressure", "method": {"name": "r²SCAN, from cells of slightly less and more volume with the shape and atoms relaxed, at 0 K", "program": "dft", "known_error": "In our tests of r²SCAN on nine mostly stiff crystals without moments, the gap's dE/d ln V was on average 1.0 eV from the measured one and its dE/dP 7 meV per GPa, though a soft crystal's error per GPa can be many times that."}, "notes": ["The remaining notes are on the crystal's structure and ground state.", "The gap in r²SCAN is typically 20 to 30% too narrow, by our tests."], "structure": {"cell": {"a": 8.07, "b": 9.107, "c": 5.145}, "sites": [["Sr", "2a", 0, 0, 0], ["Ca", "2b", 0, 0.5, 0.4374], ["Ga", "8e", 0.2124, 0.333, 0.9683], ["O", "4c", 0.1871, 0, 0.5943], ["O", "4d", 0, 0.3252, 0.0955], ["O", "8e", 0.2104, 0.3398, 0.6103]], "relaxed_in": "r²SCAN", "starting_structure": "a calculated one, made by putting other elements into a structure from the Materials Project or the Crystallography Open Database and relaxing it with the learned potential PET-OMat"}, "values": {"gap_slope_with_pressure_meV_per_GPa": 23.6, "gap_slope_with_log_volume_eV": -2.17, "least_direct_gap_slope_with_log_volume_eV": -2.15, "hydrostatic_bulk_modulus_GPa": 91.9}, "ground_state": {"method": "r²SCAN", "program": "dft", "energy_above_hull_meV_per_atom": 12, "band_gap_eV": 3.67, "magnetic_order": "none"}, "notes_on_the_results": {"notes": ["With 2% less and more volume (steps of 0.02 in ln V), and the shape and atoms relaxed, the pressure changes by +1.93 and −1.75 GPa, which is a bulk modulus of 91.9 GPa. Each 1% of volume changes a by 0.42%, b by 0.27% and c by 0.31%.", "The r²SCAN gap changes by +43 meV when squeezed and by −44 meV when stretched, so dE/d ln V is −2.17 eV and dE/dP is 23.6 meV per GPa.", "The gap stays direct, so the least direct gap has nearly the same slope."]}, "run_times": {"this_property": ["r²SCAN relaxation in a fixed cell, 6 runs (14 atoms, 256 k-points): from 15 s (1 step) to 24 s (4 steps) on 16 vCPUs (AMD EPYC), summing to 1.9 min.", "r²SCAN single point with band energies, 3 runs (14 atoms, 45 k-points, bands at 36 k-points): 17 to 22 s each on 4 vCPUs (AMD EPYC), summing to 59 s.", "Together these used 35 vCPU-minutes."]}}